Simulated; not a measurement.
{"formula": "SrMgSi", "space_group": "Pnma", "property": "vacancy", "of": {"defect": "Mg vacancy", "charge": 0}, "method": {"name": "r²SCAN supercell, relaxed in a fixed cell", "program": "dft", "known_error": "In 25 pure metals the vacancy's energy was 0.3 eV from the measured one on average and up to 1.1 eV off, and five vacancies other than O's in compounds with a gap were 0.2 to 1.1 eV too low; no alloy or metallic compound was checked, and of magnetic compounds only two oxides, whose O vacancies were 0.3 and 0.9 eV too high."}, "notes": ["It is in a supercell of 72 atoms that repeats every 11.5 Å.", "In the compound the chemical potential of Mg is at most its element's, and wherever it is lower, the vacancy costs less by as much.", "This functional tends to spread holes that may really be localised, with a distortion and a deep level, and no starting structure was made to localise a single one.", "Only the neutral defect was calculated, though in a crystal with a gap a charged one may cost less.", "The remaining notes are on the crystal's structure and ground state.", "A real form can lie above another if it is made at high pressure or temperature. DFT can also misrank two forms, as r²SCAN puts rutile above anatase, and hcp Co above bcc."], "caution": "Some of these results are doubtful; see the notes after them.", "values": {"formation_energy_with_its_atom_put_in_its_element_eV": 1.36, "the_same_with_no_atom_moved_eV": 1.94, "element_as": "hcp Mg (space group P6_3/mmc)", "change_of_net_moment_muB": 0.0}, "structure": {"cell": {"a": 7.82, "b": 4.597, "c": 8.476}, "sites": [["Sr", "4c", 0.0139, 0.25, 0.1843], ["Mg", "4c", 0.1427, 0.25, 0.5646], ["Si", "4c", 0.2824, 0.25, 0.8923]], "relaxed_in": "r²SCAN", "starting_structure": "a calculated one from the Materials Project"}, "ground_state": {"method": "r²SCAN", "program": "dft", "energy_above_hull_meV_per_atom": 12, "magnetic_order": "none"}, "notes_on_the_results": {"notes": ["Relaxing moves the nearest atoms: 4 Si by 0.11 to 0.25 Å outwards.", "The crystal's gap in r²SCAN is 0.24 eV, and the vacancy leaves 2.0 holes in the valence band or near it. Electrons or holes crowd the band of so small a cell, and an estimate of that, 0.35 eV, has been taken off the energy. Even so, the vacancy's energy can lie 0.5 eV from a lone one's.", "A learned potential (PET-OMat) gave DFT its first guess, and found no other low minimum by pushing the atoms around this vacancy.", "The remaining notes are on the crystal's structure and ground state.", "The crystal lies 12 meV per atom above another structure of this formula, one built by analogy with a form of BaMgSi, in space group P4/nmm.", "In r²SCAN, a gap as narrow as this crystal's is often half the real one, or less."]}, "run_times": {"this_property": ["The learned potential PET-OMat, relaxations of a supercell with a vacancy (71 atoms, 1 defect position): 43 s on 16 vCPUs (AMD EPYC).", "r²SCAN relaxation in a fixed cell, 2 runs (8 k-points): 24 s (71 atoms, 4 steps) and 46 s (72 atoms, 5 steps) on 16 vCPUs.", "r²SCAN single point, 4 runs (71 atoms): from 14 s (8 k-points) to 43 s (32 k-points) on 16 vCPUs (AMD EPYC), summing to 2.2 min.", "r²SCAN single point, 2 runs (12 atoms): 13 s (48 k-points) and 25 s (192 k-points) on 4 vCPUs (Intel Xeon).", "Together these used 68 vCPU-minutes.", "Its runs, timed or not, include those on the perfect crystal, but not any shared ones behind its element's energy."]}}